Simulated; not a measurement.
{"formula": "GaN0.929As0.071", "space_group": "P6_3mc", "property": "random alloy", "of": {"alloy": "GaN1-xAsx", "x": 0.071}, "method": {"name": "r²SCAN on a special quasirandom cell of 112 atoms, at 0 K and without the entropy of mixing; the gap is HSE06's without spin–orbit coupling, self-consistent on one k-point, plus what a dense mesh adds in the end members, and with degenerate band edges averaged", "program": "The DFT code, and icet 4.0 for the arrangement", "known_error": "In our tests on 14 alloys of tetrahedral semiconductors, the gap (with spin–orbit coupling, where that was calculated) was on average 0.2 eV narrower than the measured one (mostly at low temperature)."}, "notes": ["In our tests two codes' mixing energies differed by up to 1.3 meV per atom, which here would be 0.04 eV in the interaction parameter.", "The cell holds only 4 As atoms, so it is a rough stand-in for a random alloy.", "The distances are means over each shared site's 4 nearest atoms.", "Our list of phases has no other structure of this formula, so none was compared."], "caution": "Some of these results are doubtful; see the notes after them.", "structure": {"cell": {"a": 3.239, "c": 5.286}, "sites": [["Ga", "2b", "1/3", "2/3", 0], [{"N": 0.929, "As": 0.071}, "2b", "1/3", "2/3", 0.3762]], "relaxed_in": "r²SCAN", "starting_structure": "one between the relaxed GaN and GaAs, both begun in the structure of GaN, which is a calculated one from the Materials Project"}, "values": {"band_gap_eV": 1.87, "band_gap_with_spin_orbit_eV": null, "gap_type": null, "bowing_at_this_x_eV": null, "end_members_gaps_in_this_structure_eV": {"GaN": 3.2, "GaAs": 1.35}, "mixing_energy_meV_per_atom": 95.3, "interaction_parameter_eV_per_shared_site": 2.873, "formation_energy_eV_per_atom": -0.543, "density_g_per_cm3": 6.09, "volume_Å3_per_atom": 12.0, "volume_above_vegards_law_percent": -0.1, "mean_nearest_neighbour_distances_Å": {"Ga–N": 1.97, "Ga–As": 2.27}}, "ground_state": {"method": "r²SCAN", "program": "dft", "energy_above_hull_meV_per_atom": 95}, "notes_on_the_results": {"notes": ["The valence top has only 21% of its weight at Γ. So the gap is neither direct nor indirect, and may be that of an impurity level within GaN's gap.", "The gap with spin–orbit coupling has no value, since the valence top's levels lie 0.11 eV apart in this cell, and the coupling moves them differently. Taken as it stands, the coupling's change of −0.06 eV would give 1.81 eV.", "The bowing has no value, since a band edge is unlike the end members'. Taken as they stand, the gaps would give 17.97 eV.", "The structure is the supercell's average, in GaN's symmetry, and the atoms lie up to 0.43 Å from its sites. A learned potential took the relaxation's first steps, and DFT finished it.", "The formation energy is relative to α-Ga, N₂ molecules and black As (not its usual form)."]}, "run_times": {"this_property": ["r²SCAN single point, 6 runs (4 atoms): from 4 s (245 k-points, spin-polarised) to 13 s (224 k-points) on 4 vCPUs, summing to 46 s.", "r²SCAN relaxation, 2 runs (4 atoms, 4 steps): 4 s (245 k-points) and 7 s (320 k-points) on 4 vCPUs.", "r²SCAN relaxation (112 atoms, 2×2×2 k-mesh, 4 steps): 80 s on 16 vCPUs (AMD EPYC).", "r²SCAN single point with band energies, 6 runs (4 atoms): from 5 s (245 k-points, bands at 3 k-points) to 12 s (320 k-points, bands at 128 k-points) on 4 vCPUs, summing to 40 s.", "r²SCAN single point with band energies (112 atoms, 1 k-point, bands at 1 k-point): 22 s on 16 vCPUs (AMD EPYC).", "The learned potential PET-MAD, first guess at the structure, which DFT may not use (4 atoms): 10 s on 4 vCPUs (AMD EPYC).", "The learned potential PET-MAD, relaxations of the shaken end members, with the choice of their supercell (112 atoms): 51 s on 4 vCPUs (AMD EPYC).", "HSE06 single point with band energies, 4 runs (4 atoms, bands at 2 k-points): from 7 s (28 k-points) to 35 s (196 k-points) on 16 vCPUs (AMD EPYC), summing to 70 s.", "icet and the learned potential PET-MAD, search for a special quasirandom structure, and its relaxation to start DFT from (112 atoms): 48 s on 4 vCPUs (AMD EPYC).", "r²SCAN+SOC single point with band energies, 2 runs (4 atoms, 28 k-points, bands at 2 k-points): 6 to 11 s each on 4 vCPUs (AMD EPYC).", "r²SCAN+SOC single point with band energies (112 atoms, 1 k-point, bands at 1 k-point): 77 s on 16 vCPUs (AMD EPYC).", "HSE06 single point with unfolded bands (112 atoms, 1 k-point, bands at 1 k-point): 14 min on 16 vCPUs (AMD EPYC).", "Together these used 5.1 vCPU-hours.", "Its runs, timed or not, include those on its pure end members."]}}